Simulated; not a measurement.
{"formula": "MgPd5Si", "space_group": "P4/mmm", "property": "plasma frequency and Fermi velocity", "method": {"name": "r²SCAN", "program": "The DFT code and BoltzTraP2 26.3.1", "known_error": "In our tests on 28 metals, its plasma frequencies missed the measured ones by 13% in the median and were mostly too high, most of all in the magnets Fe and FeSn, at 1.7 and 2.6 times the measured."}, "notes": ["BoltzTraP2 interpolated the bands from 192 irreducible k-points. The sums over the Fermi surface are at 300 K, without spin–orbit coupling. The plasma frequency is Drude's, unscreened. All electrons are taken to have one mean free path λ, which isn't calculated. Correlations that make electrons heavier are left out."], "structure": {"cell": {"a": 3.953, "c": 6.835}, "sites": [["Mg", "1a", 0, 0, 0], ["Pd", "1c", 0.5, 0.5, 0], ["Pd", "4i", 0, 0.5, 0.2933], ["Si", "1d", 0.5, 0.5, 0.5]], "relaxed_in": "r²SCAN", "starting_structure": "a calculated one, made by putting other elements into a structure from the Materials Project or the Crystallography Open Database and relaxing it with the learned potential PET-OMat"}, "values": {"plasma_frequency_eV": 5.26, "rms_fermi_velocity_1e5_m_per_s": 7.37, "resistivity_times_mean_free_path_1e-16_ohm_m2": 13.8, "lowest_plasma_frequency_eV": 4.88, "highest_plasma_frequency_eV": 5.94, "resistivity_times_mean_free_path_along_best_axis_1e-16_ohm_m2": 10.6, "resistivity_times_mean_free_path_along_worst_axis_1e-16_ohm_m2": 16.2}, "ground_state": {"method": "r²SCAN", "program": "dft", "energy_above_hull_meV_per_atom": 0, "magnetic_order": "none"}, "notes_on_the_results": {"notes": ["The plasma frequency is 4.88 eV in the ab plane and 5.94 along c, with a root mean square of 5.26. On their own k-mesh, these sums have 0.30 states per eV and atom at the Fermi level.", "The resistivity times λ is 16.2 × 10⁻¹⁶ Ω m² in the ab plane and 10.6 along c, with a harmonic mean of 13.8."]}, "run_times": {"this_property": ["r²SCAN single point with band energies, 2 runs (7 atoms, 392 k-points): 12 s (bands at 84 k-points) and 14 s (bands at 192 k-points) on 4 vCPUs (AMD EPYC).", "r²SCAN single point with band energies (7 atoms, 392 k-points, bands at 320 k-points): 8 s on 16 vCPUs (AMD EPYC).", "BoltzTraP2, band interpolation and Boltzmann transport, 2 runs (7 atoms, 6 bands): 10 s (84 irreducible k-points) and 11 s (192 irreducible k-points) on 4 vCPUs (AMD EPYC).", "Together these used 5.3 vCPU-minutes."]}}